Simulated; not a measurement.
{"formula": "LaTiBi3", "space_group": "Pbcm", "property": "relaxed structure and formation energy", "method": {"name": "r²SCAN+rVV10", "program": "our DFT code"}, "notes": ["A learned potential took the relaxation's first steps, and DFT finished it. No distortion of lower symmetry was looked for, except any that an order of spins or orbitals brings, so the crystal may be unstable against one.", "The values with spin–orbit coupling rest on a further run, with no atom moved. All the others leave it out. In our tests on six compounds, our DFT code and VASP differed by 0.01 eV per atom on average in the coupling's effect on the formation energy.", "The hull is built from a list of measured and predicted phases of these elements, in the same method. Most of those were relaxed by a learned potential and then loosely by DFT, which in a few left the potential's cell as it was.", "In our tests the cohesive energies of 22 transition metals missed by 0.4 eV per atom on average, and a compound carries its elements' errors in proportion.", "Without spin–orbit coupling, which lowers free atoms of Tl, Pb, Bi and Po, the cohesive energy is too high.", "The states at the Fermi level are averaged over about 0.1 eV.", "A label such as Bi1 counts that element's sites, in the structure's order.", "Our list of phases has no other structure of this formula, so none was compared."], "structure": {"cell": {"a": 13.77, "b": 6.563, "c": 6.359}, "sites": [["La", "4d", 0.1882, 0.0095, 0.25], ["Ti", "4c", 0.5885, 0.25, 0], ["Bi", "4c", 0.9974, 0.25, 0], ["Bi", "4d", 0.2741, 0.517, 0.25], ["Bi", "4d", 0.4303, 0.1046, 0.25]], "relaxed_in": "r²SCAN+rVV10", "before_relaxation": {"source": "a calculated one from the Alexandria database", "space_group": "Pbcm", "cell": {"a": 13.785, "b": 6.647, "c": 6.411}, "sites": [["La", "4d", 0.1885, 0.0086, 0.25], ["Ti", "4c", 0.591, 0.25, 0], ["Bi", "4c", 0.9972, 0.25, 0], ["Bi", "4d", 0.2732, 0.5127, 0.25], ["Bi", "4d", 0.4312, 0.1046, 0.25]]}}, "values": {"formation_energy_eV_per_atom": -0.66, "energy_above_hull_meV_per_atom": 1, "cohesive_energy_eV_per_atom": 4.02, "band_gap_eV": 0.0, "states_at_fermi_level_per_eV_per_atom": 0.44, "unenhanced_sommerfeld_coefficient_mJ_per_K2_per_mol_of_atoms": 1.05, "density_g_per_cm3": 9.4, "volume_Å3_per_atom": 28.74, "magnetic_order": "none", "formation_energy_with_spin_orbit_eV_per_atom": -0.642, "band_gap_with_spin_orbit_eV": 0.0, "states_at_fermi_level_with_spin_orbit_per_eV_per_atom": 0.49, "dimensions_of_bonding": 3, "is_polar": false, "nearest_neighbours_Å": {"Ti–Bi": 2.83, "Bi–Bi": 3.18, "La–Bi": 3.39}, "neighbours": {"La": "9 Bi at 3.39 to 3.53 Å", "Ti": "6 Bi (2 at 2.83, 2 at 2.86 and 2 at 2.91 Å) and 2 Ti at 3.18 Å", "Bi1": "4 Bi (2 at 3.18 and 2 at 3.28 Å) and 4 La (2 at 3.45 and 2 at 3.46 Å)", "Bi2": "2 Ti at 2.91 Å (66° apart), 4 La (2 at 3.40, 1 at 3.44 and 1 at 3.53 Å) and 1 Bi at 3.46 Å", "Bi3": "4 Ti (2 at 2.83 and 2 at 2.86 Å), 1 La at 3.39 Å and 1 Bi at 3.46 Å"}, "shortest_distances_of_other_pairs_Å": {"La–Ti": 3.86}, "lowest_mixture_of_other_formulas": [{"formula": "La3TiBi5", "space_group": "P6_3/mcm", "share_of_atoms": 0.6, "formation_energy_eV_per_atom": -0.965}, {"formula": "TiBi2", "space_group": "I4/mcm", "share_of_atoms": 0.4, "formation_energy_eV_per_atom": -0.205, "structure_is_by_analogy": true}], "energy_above_that_mixture_meV_per_atom": 1}, "notes_on_the_results": {"notes": ["The formation energy is relative to double hcp La, ω-Ti (lower in r²SCAN+rVV10 than its usual form) and rhombohedral Bi.", "The relaxed crystal is itself among the listed phases, one from Alexandria.", "No lower state came from starting with parallel or opposed spins."], "on_the_method": {"known_error": "On compounds with a large volume per atom in our tests, it missed measured formation enthalpies by 0.06 eV per atom and volumes by 1.7% on average. Its competing phases and elements may have used any of our builds. Put on one zero, their energies agreed within 0.13 meV per atom in nine of ten, but about one magnetic run in fifty ended in another state."}}, "run_times": {"relaxation_and_ground_state": ["The learned potential PET-MAD, first guess at the structure, which DFT may not use (20 atoms): 13 s on 4 vCPUs (AMD EPYC).", "Our DFT code, r²SCAN+rVV10 single point (20 atoms, 18 k-points, spin-polarised): 36 s on 4 vCPUs (Intel Xeon).", "Our DFT code, r²SCAN+rVV10 single point, 10 runs: from 6 s (20 atoms, 64 k-points, light settings) to 55 s (20 atoms, 64 k-points, spin-polarised, light settings) on 16 vCPUs, summing to 4.6 min.", "Our DFT code, r²SCAN+rVV10 relaxation, 2 runs (20 atoms, 6 steps): 15 s (64 k-points) and 32 s (168 k-points) on 16 vCPUs (AMD EPYC).", "Our DFT code, r²SCAN+rVV10 single point with band energies (20 atoms, 72 k-points, bands at 99 k-points): 23 s on 16 vCPUs (AMD EPYC).", "Our DFT code, r²SCAN+rVV10 single point with density of states (20 atoms, 75 k-points, 600-point k-mesh for the density of states): 43 s on 16 vCPUs (Intel Xeon).", "Our DFT code, r²SCAN+rVV10+SOC single point with density of states (20 atoms, 75 k-points, 600-point k-mesh for the density of states): 91 s on 16 vCPUs (AMD EPYC).", "Together these used 2.2 vCPU-hours."]}}